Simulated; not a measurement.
{"formula": "RbCl", "space_group": "Fm-3m", "property": "sound speeds, the Debye temperature, and rough estimates of the thermal conductivity", "method": {"name": "Christoffel's equation for sound, starting from the crystal as relaxed in vdW-DF2", "program": "VASP 6.6.1", "run_in": "vdW-DF2", "by_quantity": ["Debye temperature, longitudinal speed of sound, transverse speed of sound: vdW-DF2, from the elastic constants"], "in_general": "The elastic constants, from strained cells in the ground state's own method, give the speeds and the Debye temperature. Cahill's model gives the conductivity of a glass, and Slack's formula a rough one for the crystal, with no scattering calculated and the anharmonicity guessed from Poisson's ratio. In our test on 51 measured crystals, with r²SCAN's elastic constants, Slack's was typically off by a factor of 2.6, either way. The ground state's own program gives the stresses. Our own scripts fit the elastic constants to them, and apply the published formulas."}, "values": {"longitudinal_sound_speed_of_a_polycrystal_in_km/s": 3.26, "shear_sound_speed_of_a_polycrystal_in_km/s": 1.78, "Debye_mean_of_the_sound_speeds_in_km/s": 1.88, "highest_sound_speed_in_any_direction_in_km/s": 3.98, "lowest_sound_speed_in_any_direction_in_km/s": 1.32, "acoustic_impedance_of_a_polycrystal_in_MRayl": 8.8, "Debye_temperature_from_the_elastic_constants_in_K": 168, "least_lattice_thermal_conductivity_at_300_K_by_Cahill's_model_in_W/(m_K)": 0.33, "lattice_thermal_conductivity_at_300_K_by_Slack's_formula_in_W/(m_K)": 2.2}, "structure": {"cell": {"a": 6.675}, "sites": [["Rb", "4a", 0, 0, 0], ["Cl", "4b", 0.5, 0.5, 0.5]], "relaxed_in": "vdW-DF2", "starting_structure": "a measured one from the Crystallography Open Database"}, "notes_on_the_results": {"notes": ["Sound, from the elastic constants by VASP's vdW-DF2: in a polycrystal 3.26 km/s lengthwise and 1.78 in shear, from a bulk modulus of 17.3 GPa, a shear modulus of 8.6 GPa and a density of 2.70 g/cm³. Its acoustic impedance is 8.8 MRayl.", "The three waves' speeds in km/s are 3.98, 1.32 and 1.32 along a. Over all directions they range from 1.32 to 3.98.", "Debye temperature: 168 K, from a mean speed of 1.88 km/s, which is over the single crystal's directions and weights the slowest waves most.", "Cahill's model gives 0.33 W/(m K) at 300 K for the conductivity that its lattice would have as a glass, which is roughly the least that it could have.", "Slack's formula gives 2.2 W/(m K) at 300 K, for 2 atoms in the primitive cell and a Grüneisen parameter of 1.70, which is only guessed from Poisson's ratio, 0.29. No scattering of phonons was calculated."]}, "run_times": {"this_calculation": ["The learned potential PET-OMat, finite-difference Hessian to precondition DFT's relaxation, 2 runs (2 atoms): 1 s each on 4 vCPUs (AMD EPYC).", "VASP, vdW-DF2 relaxation in a fixed cell for the elastic constants, 2 runs (2 atoms, 6×6×6 k-mesh, 1 step): 24 to 26 s each on 16 vCPUs (AMD EPYC).", "Together these used 13 vCPU-minutes."]}}